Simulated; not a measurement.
{"formula": "Zn2OSe", "space_group": "I-42d", "property": "infrared spectrum", "method": {"name": "r²SCAN, from the harmonic vibrations at Γ and the Born charges", "program": "dft", "known_error": "In our tests of r²SCAN on 200 measured infrared and Raman lines of 41 crystals, half of the frequencies were within 1.6% and nine in ten within 7%, soft ones worst, but no intensity was compared with a measurement."}, "notes": ["By symmetry, the optical modes are A1 + 3B1, seen in Raman spectra alone; 3B2 + 6E, seen in both Raman and infrared spectra; and 2A2, seen in neither.", "Only a few kinds of bond are examined in naming a mode's motion, so it may also stretch others.", "The lines are at their harmonic, transverse frequencies. Stability away from Γ wasn't calculated. Intensities are areas, averaged over directions and for a mole of the formula as it's written. A relative one has the largest as 100, and is null where symmetry forbids the line. Brackets give the direction of the field that is absorbed. Only the main shares of the kinetic energy are given.", "The remaining notes are on the crystal's structure and ground state.", "The gap of an oxide of Zn, Cd, In or tetravalent Sn in r²SCAN is often half the real one."], "structure": {"cell": {"a": 5.092, "c": 10.129}, "sites": [["Zn", "8d", 0.176, 0.25, 0.125], ["O", "4a", 0, 0, 0], ["Se", "4b", 0, 0, 0.5]], "relaxed_in": "r²SCAN", "starting_structure": "a calculated one from the Alexandria database"}, "values": {"infrared_active_lines": 9, "strongest_line_cm-1": 404, "its_intensity_km_per_mol": 850, "total_intensity_km_per_mol": 1915, "highest_polar_longitudinal_frequency_cm-1": 497, "lines": [{"frequency_cm-1": 86, "symmetry": "E (⊥ c)", "relative_intensity": 0, "raman_active": true, "kinetic_energy": "Zn 72%, Se 27%"}, {"frequency_cm-1": 120, "symmetry": "B1", "relative_intensity": null, "raman_active": true, "kinetic_energy": "Zn 66%, Se 33%"}, {"frequency_cm-1": 130, "symmetry": "B2 (∥ c)", "relative_intensity": 0, "raman_active": true, "kinetic_energy": "Zn 73%, Se 22%"}, {"frequency_cm-1": 130, "symmetry": "E (⊥ c)", "relative_intensity": 0, "raman_active": true, "kinetic_energy": "Zn 87%"}, {"frequency_cm-1": 190, "symmetry": "A1", "relative_intensity": null, "raman_active": true, "kinetic_energy": "Zn 100%"}, {"frequency_cm-1": 192, "symmetry": "A2", "relative_intensity": null, "raman_active": false, "kinetic_energy": "Zn 100%"}, {"frequency_cm-1": 204, "symmetry": "B2 (∥ c)", "relative_intensity": 16, "raman_active": true, "kinetic_energy": "Zn 57%, Se 42%"}, {"frequency_cm-1": 205, "symmetry": "E (⊥ c)", "relative_intensity": 40, "raman_active": true, "kinetic_energy": "Se 56%, Zn 43%"}, {"frequency_cm-1": 223, "symmetry": "E (⊥ c)", "relative_intensity": 0, "raman_active": true, "kinetic_energy": "Se 72%, Zn 28%"}, {"frequency_cm-1": 226, "symmetry": "B1", "relative_intensity": null, "raman_active": true, "kinetic_energy": "Se 67%, Zn 33%"}, {"frequency_cm-1": 255, "symmetry": "A2", "relative_intensity": null, "raman_active": false, "kinetic_energy": "Zn 100%"}, {"frequency_cm-1": 404, "symmetry": "E (⊥ c)", "relative_intensity": 100, "raman_active": true, "kinetic_energy": "O 93%", "motion": "stretches Zn–O"}, {"frequency_cm-1": 423, "symmetry": "B2 (∥ c)", "relative_intensity": 59, "raman_active": true, "kinetic_energy": "O 87%", "motion": "stretches Zn–O"}, {"frequency_cm-1": 433, "symmetry": "E (⊥ c)", "relative_intensity": 10, "raman_active": true, "kinetic_energy": "O 93%", "motion": "stretches Zn–O"}, {"frequency_cm-1": 457, "symmetry": "B1", "relative_intensity": null, "raman_active": true, "kinetic_energy": "O 99%", "motion": "stretches Zn–O"}]}, "ground_state": {"method": "r²SCAN", "program": "dft", "energy_above_hull_meV_per_atom": 102, "magnetic_order": "none"}, "notes_on_the_results": {"notes": ["The Born charges, as means over directions and each element's atoms, are 2.23 for Zn, −2.72 for O and −1.74 for Se."]}, "run_times": {"this_property": ["r²SCAN DFPT Γ-point phonons, permittivity and Born charges with their ground state (8 atoms, 200 k-points, 10×10×10 k-mesh for the density and further k-points of its own for the field's response): 52 s on 16 vCPUs (AMD EPYC)."]}}